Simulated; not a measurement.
{"formula": "Li2TeS3", "space_group": "P2_1/c", "property": "effective masses", "method": {"name": "r²SCAN without spin–orbit coupling or phonons, as the bare bands' conductivity masses, averaged over each edge's carriers at 300 K", "program": "The DFT code and BoltzTraP2 26.3.1", "known_error": "In our tests against HSE06 with spin–orbit coupling, r²SCAN's mean masses were 8% off for the electrons of 12 semiconductors and 13% off for the holes of nine, which were mostly too light."}, "notes": ["A carrier's mass is the harmonic mean over directions.", "The distance to the next band is the least at one k-point, among the states within 0.1 eV of the edge.", "Spin–orbit coupling on its heavy atoms can change the masses markedly.", "Coordinates of k are in the reciprocal axes of the conventional cell.", "The remaining notes are on the crystal's structure and ground state.", "The gap in r²SCAN is typically 20 to 30% too narrow, by our tests."], "structure": {"cell": {"a": 5.434, "b": 11.554, "c": 7.893, "beta": 91.65}, "sites": [["Li", "4e", 0.2357, 0.0862, 0.37], ["Li", "4e", 0.258, 0.7273, 0.3548], ["Te", "4e", 0.2837, 0.0874, 0.8172], ["S", "4e", 0.2294, 0.2445, 0.6238], ["S", "4e", 0.2561, 0.5718, 0.1303], ["S", "4e", 0.2826, 0.599, 0.6368]], "relaxed_in": "r²SCAN", "starting_structure": "a calculated one from the Materials Project"}, "values": {"electron_mass_mₑ": 0.29, "electron_masses_by_direction_mₑ": {"along a": 0.11, "along b": 2.6, "along c": 2.8}, "electron_density_of_states_mass_mₑ": 0.92, "effective_density_of_conduction_states_at_300_K_per_cm3": 2.2e+19, "conduction_bottom_at": "zone-boundary point k = (0.5, 0, 0)", "distance_to_the_next_conduction_band_eV": 0.04, "hole_mass_mₑ": 0.56, "hole_masses_by_direction_mₑ": {"at 2° from a": 0.38, "along b": 0.7, "at 2° from the normal to the ab plane": 0.79}, "hole_density_of_states_mass_mₑ": 0.83, "effective_density_of_valence_states_at_300_K_per_cm3": 1.9e+19, "valence_top_at": "near k = (0.48, 0, −0.14)", "distance_to_the_next_valence_band_eV": 0.24}, "ground_state": {"method": "r²SCAN", "program": "dft", "energy_above_hull_meV_per_atom": 0, "magnetic_order": "none"}, "run_times": {"this_property": ["r²SCAN single point with band energies, 6 runs (24 atoms, 24 k-points): from 10 s (bands at 42 k-points) to 31 s (bands at 320 k-points) on 16 vCPUs (AMD EPYC), summing to 2.4 min.", "r²SCAN single point with band energies (24 atoms, 24 k-points, bands at 1 k-point): 12 s on 4 vCPUs (AMD EPYC).", "BoltzTraP2, band interpolation and Boltzmann transport (24 atoms, 7 bands, 653 irreducible k-points): 24 s on 4 vCPUs (AMD EPYC).", "Together these used 40 vCPU-minutes."]}}